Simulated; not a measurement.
{"formula": "CdS", "space_group": "R3m", "property": "piezoelectric response", "method": {"name": "r²SCAN+rVV10, from the Berry phases and stresses of strained cells, the Born charges and the vibrations at Γ, at 0 K, with the response to a field in r²SCAN", "program": "dft", "known_error": "In our tests of r²SCAN on three crystals like wurtzite, d₃₃ was 2 to 20% from the measured one, and a soft crystal's coefficients, or those whose electrons' and atoms' parts largely cancel, can be much further off."}, "notes": ["The coefficients are the independent ones of one domain, in Voigt's notation, with x along a and y in the plane of a and b. e is for a held strain, and d for a free crystal. Both change sign in the inverted crystal.", "The remaining notes are on the crystal's structure and ground state.", "The gap in r²SCAN+rVV10 is typically 20 to 30% too narrow, by our tests."], "values": {"largest_longitudinal_e_C_per_m2": 0.45, "largest_longitudinal_d_pC_per_N": 9.5, "largest_shear_d_pC_per_N": 15.4, "size_of_hydrostatic_d_pC_per_N": 0.2, "largest_longitudinal_g_mV_m_per_N": 111, "largest_thickness_coupling_k2_percent": 2.6, "largest_shear_thickness_coupling_k2_percent": 6.2, "largest_clamped_film_e31f_C_per_m2": 0.46, "largest_harvesting_figure_GPa": 2.5, "e_C_per_m2": {"e15": -0.21, "e22": -0.14, "e31": -0.23, "e33": 0.45}, "d_pC_per_N": {"d15": -13.7, "d22": -2.8, "d31": -4.8, "d33": 9.5}, "elastic_constants_GPa": {"C11": 86.9, "C12": 54.8, "C13": 47.5, "C33": 95.2, "C44": 13.7, "C14": -3.8}}, "structure": {"cell": {"a": 4.14, "c": 40.48}, "sites": [["Cd", "3a", 0, 0, 0], ["Cd", "3a", 0, 0, 0.1667], ["Cd", "3a", 0, 0, 0.4167], ["Cd", "3a", 0, 0, 0.5833], ["S", "3a", 0, 0, 0.0626], ["S", "3a", 0, 0, 0.2293], ["S", "3a", 0, 0, 0.4794], ["S", "3a", 0, 0, 0.646]], "relaxed_in": "r²SCAN+rVV10", "starting_structure": "a calculated one from the Alexandria database"}, "ground_state": {"method": "r²SCAN+rVV10", "program": "dft", "energy_above_hull_meV_per_atom": 0, "magnetic_order": "none"}, "notes_on_the_results": {"notes": ["The longitudinal e is largest in size along c, at +0.45 C/m². Of that, −0.68 comes from the electrons with the atoms held, and +1.13 from the atoms' shifts, which follow the vibration at 232 cm⁻¹ (78% S and 22% Cd, by kinetic energy).", "A plate's most nearly longitudinal thickness vibration has a coupling k² of up to 2.6%, with the plate's normal along c. Along it, the static permittivity with the cell held is 9.0, and the stiffness against stretching is 95 GPa. A shear thickness vibration's k² is up to 6.2%, with the normal along (x, y, z) = (0.00, 0.56, 0.83). Its motion is along (x, y, z) = (0.00, 0.86, −0.52), with an e of 0.34 C/m² in size and a stiffness at zero field of 21.8 GPa. The static permittivity along that normal is 8.9.", "In a film that its substrate holds in the plane, the transverse coefficient e₃₁,f, which is the charge on its faces for a stretch in the plane, is up to 0.46 C/m² in size, with the film's normal along c. With that normal, e₃₁,f is −0.46 C/m² for any stretch in the plane. Of the −0.46, +0.68 comes from the electrons with the atoms held, and −1.14 from the atoms' shifts, which follow the vibration at 232 cm⁻¹ (78% S and 22% Cd, by kinetic energy). The harvesting figure e₃₁,f²/ε is up to 2.5 GPa, with the normal along c, where the film's relative permittivity is 9.2.", "In size, the largest longitudinal d is 9.5 pC/N, along c. The largest voltage coefficient g of a plate with electrodes on its faces, which is d over the free crystal's permittivity, both along its normal, is 111 mV m/N, along c. The largest shear coefficient of any cut is 15.4 pC/N in size, with the field along (x, y, z) = (0.00, 0.53, 0.85), and the shear in a plane that contains the field. The hydrostatic coefficient, which is the polarisation that an equal pressure on all sides gives, is 0.2 pC/N in size. For a field along the polar axis, in whichever sense gives the larger result, the least of the three principal strain coefficients is −4.8 pC/N."]}, "run_times": {"this_property": ["r²SCAN+rVV10 finite-difference Γ-point phonons with their ground state (8 atoms, 100 k-points): 25 s on 16 vCPUs (AMD EPYC).", "r²SCAN DFPT permittivity and Born charges with their ground state (8 atoms, 100 k-points, 200-point k-mesh for the density and further k-points of its own for the field's response): 27 s on 16 vCPUs (AMD EPYC).", "r²SCAN+rVV10 single point with Berry-phase polarisation (8 atoms, 8×8×8 k-mesh): 49 s on 4 vCPUs (Intel Xeon).", "r²SCAN+rVV10 single point with Berry-phase polarisation, 4 runs (8 atoms, 8×8×8 k-mesh): 12 to 33 s each on 16 vCPUs, summing to 72 s.", "Together these used 36 vCPU-minutes."]}}